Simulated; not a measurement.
{"material": "amorphous Ge₄₄Se₃₅Te₂₁", "family": "infrared chalcogenide glasses", "design": {"base": "Ge", "second": "Te", "second_percent": 21, "third": "Se", "third_percent": 35, "fourth": null, "fourth_percent": 0}, "nominal_atomic_percent": {"Ge": 44.0, "Se": 35.0, "Te": 21.0}, "method": "A learned potential (a NEP) cooled 6 melts of about 100 atoms (starting temperature 1200 K) at 0.7 K/ps, under 0.3 GPa, and another, PET-MAD, annealed them. r²SCAN+rVV10 then relaxed each glass's atoms and volume at 0 K. The melts were cooled under a load, which was chosen to bring six trial glasses near their measured densities. So fast a quench leaves more disorder than a real glass has, and the composition may really crystallise or unmix. The cells were relaxed in r²SCAN+rVV10 at one k-point, without spin, first by VASP and then more tightly by our DFT code, which moved a cell's atoms by up to 0.77 Å. The density, the neighbours, the spectrum and HSE06's levels are our DFT code's, of the cells as it left them. The moduli, the formation energy and any dielectric constant are VASP's, of the cells as VASP had left them. A cell counts as relaxed if no force is over 0.15 eV/Å. A learned potential proposes how the ions follow a strain or a field, and directions in which it slides are pinned. That can leave one cell's modulus a fifth too high. The moduli are Voigt's averages, an upper bound. Neighbours are counted within 0.4 Å of the sum of their covalent radii but not across four-membered rings, and their means are over the atoms. The mean bond length averages each kind of bond's median. The formation energy is from the elements' crystals and molecules, whose runs had their own cutoff and k-meshes, with no correction. The electrons' responses are plain r²SCAN's. The spectrum is our DFT code's, of independent electrons on a 2×2×2 mesh, with the empty bands raised by HSE06's shift. Tauc's line is fitted where α is 100,000 to 400,000 per cm. The index is at 1550 nm, from that spectrum alone. The index leaves out the defects' absorption, below the Tauc gap or under 0.25 eV in r²SCAN. From that cut up to the foot of the range of Tauc's fit, or to 0.2 eV above the cut if that is higher, ε₂ is capped by a curve of Tauc's form, (1 − cut/E)², which is scaled to meet the spectrum there, so that ε₂ falls to zero with no step. That shape is a choice. The index's standard error holds the cut and the cap still. A nearly gapless cell's index can be a fifth from the others'. In plain r²SCAN the mean gap of the cells is 0.54 eV at Γ, but 0.37 eV on the spectrum's mesh, so a gap at Γ can overstate a cell's band gap.", "check_against_measurements": {"summary": "Against measurements on chalcogenide films and glasses, this method's mean error, and its root-mean-square error in a change, were: density 3% low and 4% (32 cases, and 1 with no value); Young's modulus 14% low and 20% (32 cases); index 7% high and 11% (18 cases); dielectric constant κ 4% high and 24% (8 cases, and 2 with no value); Tauc gap 22% low and 29% (27 cases). Over amorphous materials of all sorts, they were 1% high and 2% for 50 bond lengths, and 1% high and 13% for 53 coordination numbers. Between like materials the Tauc gap did no better than predicting no change. There were too few cases to judge dielectric constant κ. No formation energy or thermal conductivity was compared. The check didn't have the cap on the spectrum, or our DFT code's relaxation, spectra and levels, so the errors with those are untested.", "properties": {"density": {"bar": "met", "least_change_taken_as_resolved": "10%"}, "Young's modulus": {"bar": "missed, with an error in a change of 20%, against a bar of 13% and 44% for predicting no change", "least_change_taken_as_resolved": "22%"}, "refractive index": {"bar": "missed, with an error in a change of 11%, against a bar of 3.5% and 22% for predicting no change", "least_change_taken_as_resolved": "13%"}, "mean bond length": {"bar": "missed, with an error in a change of 2.7% among films, against a bar of 2% and 22% for predicting no change", "least_change_taken_as_resolved": "4%"}, "mean coordination number": {"bar": "missed, with an error in a change of 13% (15% among films), against a bar of 10% and 69% for predicting no change", "least_change_taken_as_resolved": "17%"}}, "failed": {"Tauc gap, between like materials": "an error in a change of 29%, against a bar of 9% and 24% for predicting no change"}}, "density_g_per_cm3": {"mean": 4.987, "standard_error": 0.03, "cells": 6}, "youngs_modulus_gpa": null, "refractive_index": {"mean": 3.621, "standard_error": 0.051, "cells": 6}, "static_dielectric_constant": {"mean": 21.252, "standard_error": 0.038, "cells": 2}, "tauc_gap_ev": {"mean": 0.789, "standard_error": 0.06, "cells": 6}, "mean_coordination": {"mean": 2.847, "standard_error": 0.012, "cells": 6}, "mean_bond_length_angstrom": {"mean": 2.552, "standard_error": 0.015, "cells": 6}, "formation_energy_ev_per_atom": {"mean": -0.075, "standard_error": 0.003, "cells": 6}, "reuss_lower_bound_on_youngs_modulus_gpa": null, "neighbours": {"Ge": {"Ge": {"number": 0.47, "median_distance_angstrom": 2.549}, "Se": {"number": 1.867, "median_distance_angstrom": 2.46}, "Te": {"number": 1.117, "median_distance_angstrom": 2.701}}, "Se": {"Ge": {"number": 2.348, "median_distance_angstrom": 2.46}}, "Te": {"Ge": {"number": 2.341, "median_distance_angstrom": 2.701}, "Te": {"number": 0.048, "median_distance_angstrom": 2.982}}}, "spectrum": {"note": "Near and below the gap it includes the defect states that so fast a quench leaves. There one cell's transition can dominate, and so coarse a mesh can exaggerate it.", "photon_energy_ev": [0.3, 0.8, 1.3, 1.8, 2.3, 2.8, 3.3, 3.8], "epsilon_2": [0.0, 1.929, 4.07, 6.449, 8.86, 10.619, 11.831, 12.6]}, "each_cells_hse06_gap_between_levels_at_gamma_ev": [0.786, 0.431, 0.966, 0.743, 0.962, 0.953], "hse06_shift_of_the_spectrum_ev": 0.338, "each_cells_refractive_index": [3.659, 3.756, 3.655, 3.717, 3.465, 3.466], "notes_on_the_results": {"why_null": "Values of youngs_modulus_gpa and reuss_lower_bound_on_youngs_modulus_gpa that aren't known to be sound are left out.", "remarks": ["Cell 1 gave no response to a field. As VASP had left it, its gap in r²SCAN is under 0.25 eV, which is too narrow for a finite field.", "Cell 2 gave no response to a field. As VASP had left it, its gap in r²SCAN is under 0.25 eV, which is too narrow for a finite field.", "HSE06's highest filled and lowest empty levels at Γ may be a defect's.", "HSE06's shift is how much further apart it puts the six levels on each side of the gap, on average, than r²SCAN does.", "Tauc's line is fitted to the cells' mean r²SCAN spectrum of independent electrons, raised by HSE06's shift, where α is 100,000 to 400,000 cm⁻¹.", "The cells that have a spectrum have a mean density of 4.987 g/cm³.", "These cells' mean spectrum absorbs at the index's wavelength (α is about 20,000 cm⁻¹, before any cap), so that figure is the real part.", "The index depends on the place and the shape of its cut. With a linear ramp from 0.2 eV below the cut to 0.2 eV above it, in place of the cap, it would be 3.712."]}, "run_times": ["melt and quench on a learned NEP in LAMMPS, and an anneal on PET-MAD-S 1.6, 6 runs (100 atoms): 1,076 to 1,292 s each on 4 vCPUs (AMD EPYC).", "r²SCAN+rVV10 relaxation in our DFT code, 6 runs (100 atoms): 69 to 175 s each on 8 vCPUs (AMD EPYC).", "r²SCAN optical spectrum and HSE06 levels in our DFT code, 6 runs (100 atoms): 114 to 471 s each on 16 vCPUs (AMD EPYC, Intel Xeon)."]}